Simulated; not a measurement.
{"title": "A matched pair for the selective deposition of Ru: Ru(EtCp)₂, with Et₂S₂ as the inhibitor, on Ru(0001) and on Si₃N₄", "precursor": "Ru(EtCp)₂ [bis(ethylcyclopentadienyl)ruthenium]", "inhibitor": "Et₂S₂ [diethyl disulfide]", "series": ["Selective deposition: Ru(EtCp)₂ [bis(ethylcyclopentadienyl)ruthenium], after each inhibitor, on two surfaces. The first is bare Ru(0001), and the second is amorphous Si₃N₄ with 4.3 NH₂ and 4.3 NH per nm²"], "method": "Plane-wave PAW DFT, on periodic slabs. Learned potentials quenched any glass and proposed the poses and paths, and r²SCAN+rVV10 refined the lowest, so it gives the structures, bond lengths and charges. The other functionals' energies are single points on those structures, with hybrids only where the slab has a gap. A lower pose or path may exist, and only a few sorts of first reaction were searched. On a layer those were up to three sorts at what is left of the surface, and one attack on the inhibitor.", "known_errors": "Such calculations failed our test of whether they predict a measured selectivity. A kinetic rule, which we fixed beforehand, turned their energies into a call of growth on one surface, on the other, or with no selectivity. It was right for 22 of 50 published cases (44%), where always saying “no selectivity” is right for 25. Of the 25 selective cases it got 6 and had 3 backwards, and it called 9 of the other 25 selective. Where all the functionals agreed it was right for 19 of 38. On 24 further cases it got 11, as does that same guess. This tests the slabs, the energies and that rule together, and says nothing of any one energy's accuracy. The simpler comparisons of rates that are given here weren't tested themselves, and neither they nor the methods' agreement should be read as a forecast of whether or where a film grows. Each surface is one small, ideal patch, which is taken to stay as it is. A rate is that of the most reactive site that was found, however scarce, so a face with few such sites can seem as reactive as one with many. Steps, grain boundaries, dirt, later reactions, the precursor's decomposition in the gas and the growth of nuclei are left out, so a ratio of first steps' rates isn't a film's selectivity. This method's transition states missed our check against measurements: r²SCAN+rVV10 put 18 of 19, mostly of small molecules on silicon and metals, lower against the gas than experiments do, and was off by 0.38 eV on average (76% of their mean size, or 3.7 decades in a rate at 250 °C), and rev-vdW-DF2 by 0.30 eV (59%). A second check judged r²SCAN+rVV10's mean errors by pass marks that we fixed beforehand. Its measurements are mostly of small molecules, and its desorptions mostly of weakly bound ones, near 200 K. The 55 free-energy barriers to desorption from metals were 22% off, mostly too high, which passes, but is no better than guessing one value for all (rev-vdW-DF2 was 30% off, mostly too low, and misses). Without Au and Ag r²SCAN+rVV10's error is 32%, which would miss. The 31 on bare oxides and graphite were 18% off, which passes (rev-vdW-DF2 was 29% off, and misses). The 20 prefactors of desorption were 1.5 decades off, mostly too high, which only just passes, but is no better than guessing one value for all. The 16 free-energy barriers to a first reaction on metals were 26% off, mostly too low, which misses (rev-vdW-DF2 was 26% off, mostly too low, and misses). The 14 free-energy barriers to a layer's decomposition on metals were 51% off, mostly too high, which misses, and is no better than guessing one value for all (rev-vdW-DF2 was 50% off, and misses). The worst was four times too high, in a perfect layer that left its fragments no free site, and 3 more layers gave no value. The 10 chances that a precursor reacts at a collision were 4.2 decades off, too high in 8, which misses, and is no better than guessing one value for all (rev-vdW-DF2 was 4.0 decades off, too high in 8, and misses). About half of those references are our estimates from the dose that saturates a face, whereas the calculation is for its best site. The 12 chances that H₂ or CH₄ reacts at a collision with a metal were 1.6 decades off, too high in 12, which passes (rev-vdW-DF2 was 1.0 decades off, too high in 10, and passes). The 43 full layers' densities were 27% off, which misses. On metals the outcome was right for 42 of 43 molecules that react on heating, and 18 of 27 that leave whole, which misses. Another 5 of its slowest cases hadn't ended. No rate was checked for a precursor of Mo, Ru or Hf, on a native oxide, or for any precursor on a layer. The Si₃N₄ slab isn't in its lowest form. The values here count from the slab as it was prepared, unless they say otherwise.", "definitions": "Energies are electronic ones, in eV, with no zero-point term. A binding energy, a top and a reaction energy count from the surface and the molecule apart, and are negative where they lie lower. A reaction's top is its highest saddle, or what stands in for one, and its products may lie higher still. Its barrier is that top above the whole molecule's bound state, as it's given. No barrier was searched between that state and the gas or a path's start, so the desorption barrier is taken as the binding's size. A reaction's values are those of the site where its path was followed, and its product may lie lower at another. A table of the fastest reaction's rates takes each method's own fastest at each temperature. But on a layer each reaction's way in from the gas was followed too, and gives the top where it's the harder step. A layer's loss counts from the intact layer, with any co-reactant apart. It's that of one of the better-held molecules, so a weaker one may go sooner, and the last ones later. A method that has no value for it is given r²SCAN+rVV10's in the fates. Those and the uptakes are a freshly dosed layer's, before any co-reactant. A star marks what is bound to the surface, and ·H a molecule or ligand that has taken up a hydrogen.", "rates": {"about": "Rates are by transition-state theory, from each named method's energies on r²SCAN+rVV10's structures, with a value for each temperature. The spread is the range of the methods' logarithms. rev-vdW-DF2 and optB88-vdW are close kin, so their agreement shows little. Gases are ideal, with their translation, rigid rotation, symmetry number and spin. Calculated vibrations are r²SCAN+rVV10's harmonic ones, of the whole molecule and of the surface's light atoms that it engages. A small imaginary one counts as real, and any under 50 cm⁻¹ is raised to that. Estimated vibrations come from a rule of ours, which turns a gas's rigid motions into soft vibrations and is fitted to calculated ones, so their prefactors are only typical ones. On 919 calculated states, most of them outside that fit, it misses the free energy's thermal part by 12% on average (about 13-fold in a rate at 280 °C), and by far more with bulky ligands, so it's shifted to match a like calculated state where there is one. For a bulky precursor that is bonded or reacting on an insulator's layer, that shift instead comes from fits of ours to how tightly its structure is held, made on about 4,000 calculated states. With each face left out in turn, they miss those states' thermal part by 5% on average (about threefold in a rate at 250 °C). They're less sure in the most crowded states, and at a top that is no saddle. On a conductor's layer the same fits are used, and are less sure, since they were made on insulators. They're corrected there by half of their mean miss on the clean face, for that precursor or else for others. Every site is taken to cover 0.2 nm², to match the calculated one, to ignore its neighbours and to trap each molecule that strikes it while it's empty. Desorption follows from that by detailed balance. “At once” marks a constant over kT/h, about 10¹³ s⁻¹, where this theory fails and no spread is given. A reaction's rate is how fast an unreacted site is converted for good, if that were its only reaction. A product can fall back until its by-product leaves, or until a further step uses it up, which is assumed to take a second. Only the time that a site spends unreacted is counted, so a rate can exceed that step's. A reaction with no barrier, whose product lies below the bound molecule, is taken straight from the gas, with no wait as that molecule, so its rate is an upper limit. A layer's group that leaves as a molecule counts as lost only once it's in the gas. An H atom that splits off an arriving molecule on a metal is assumed not to return. The rate includes the wait for a molecule, so it can't exceed the collisions, and methods that all reach that limit may still differ on the barrier. Tunnelling, other conformers and a weakly bound molecule's free gliding are left out, so the spread isn't the whole error. These are single steps on an ideal face, and not rates of growth.", "celsius": [150, 250, 350], "pressures_Pa": {"precursor": 10, "inhibitor": 100}}, "surfaces": {"Ru(0001)": {"is": "bare Ru(0001)", "work_function_eV": {"r²SCAN+rVV10": 5.15}}, "Si₃N₄": {"is": "amorphous Si₃N₄ with 4.3 NH₂ and 4.3 NH per nm²", "note": "This is one patch of 1.2 nm² of one glass, whose sites differ from each other and from other patches'. Its top has tetrahedra that share an edge, which may be unusually reactive.", "slab's_band_edges_from_the_vacuum_eV": {"r²SCAN+rVV10": {"highest_filled": -4.53, "lowest_empty": -0.76}, "HSE06-D3(BJ)": {"highest_filled": -5.15, "lowest_empty": -0.75}}}}, "precursor_on_the_clean_surfaces": {"Ru(0001)": {"cell": "1.01 nm², 64 atoms before the gas, 3×3 k-points and 510 eV", "doubts": ["Some of these results are doubtful; see the notes after them."], "whole_molecule": {"held_by": "3 bonds between its Ru and the face's Ru and 5 bonds between its C and the face's Ru", "shortest_distances_Å": {"its Ru to the face's Ru": 2.56, "its C to the face's Ru": 2.14}, "its_most_stretched_bond": "Ru–C, by 114%", "bader_charge_of_the_bound_molecule_e": -0.38, "binding_energy_eV": {"r²SCAN+rVV10": -3.15, "rev-vdW-DF2": -2.7, "optB88-vdW": -2.62, "spread": "0.53 eV (17%)"}, "vibrations": "calculated", "desorption": {"log10_prefactor_per_second_at_250_C": 18.1, "log10_rate_constant_per_second": {"r²SCAN+rVV10": [-20.3, -13.0, -8.0], "rev-vdW-DF2": [-15.0, -8.6, -4.3], "optB88-vdW": [-14.0, -7.9, -3.7], "spread": [6.3, 5.1, 4.3]}}}, "fastest_reaction_by_r²SCAN+rVV10_at_250_C": {"equation": "Ru(EtCp)₂ → C₁₄H₁₇Ru* + H*, by C–H scission", "doubts": ["Its top is the highest structure on the lowest way through all that DFT's search calculated, and may be no true saddle.", "Some of these results are doubtful; see the notes after them."], "sort": "scission of one of its C–H bonds", "lengths_at_its_top_Å": {"C–H, parting": 1.44}, "bader_charge_of_the_gas's_atoms_at_its_end_e": -0.59, "barrier_eV": {"r²SCAN+rVV10": 0.21, "rev-vdW-DF2": 0.18, "optB88-vdW": 0.22, "spread": "0.04 eV (19%)"}, "reaction_energy_eV": {"r²SCAN+rVV10": -3.94, "rev-vdW-DF2": -3.44, "optB88-vdW": -3.31, "spread": "0.63 eV (16%)"}, "vibrations": "calculated", "log10_prefactor_per_second_at_250_C": 13.0, "notes_on_the_results": {"doubts": ["An approximate top stands in for its transition state, so its rate is rough.", "On its path the molecule comes near its periodic image, so the values include that contact."]}}, "log10_rate_of_the_fastest_reaction_per_site_per_second": {"r²SCAN+rVV10": [4.2, 4.1, 4.1], "rev-vdW-DF2": [4.2, 4.1, 4.1], "optB88-vdW": [4.2, 4.1, 4.1], "spread": [0.0, 0.0, 0.0]}, "other_reactions": [{"equation": "Ru(EtCp)₂ → Ru(EtCp)* + EtCp*", "no_result": "DFT followed it, but its top, its product or its rate was unsound, so its values are left out. As calculated it wasn't clearly faster than those that are given, though it might be."}], "notes_on_the_results": {"doubts": ["The bound molecule comes within 2.3 Å of its periodic image, so its energy includes that contact.", "The bound molecule has a bond far longer than in the gas (Ru–C, by 114%), so it's only loosely called whole. Its binding, and the barriers that count from it, are those of a molecule that has already opened or partly come apart."]}}, "Si₃N₄": {"cell": "1.16 nm², 105 atoms before the gas, 1×1 k-points and 510 eV", "doubts": ["Some of these results are doubtful; see the notes after them."], "whole_molecule": {"held_by": "no bond or hydrogen bond, going by distances", "shortest_distances_Å": {"its H to the face's Si": 2.65}, "bader_charge_of_the_bound_molecule_e": -0.01, "binding_energy_eV": {"r²SCAN+rVV10": -0.91, "rev-vdW-DF2": -0.8, "optB88-vdW": -1.08, "HSE06-D3(BJ)": -1.05, "ωB97M-V": -1.04, "spread": "0.28 eV (31%)"}, "vibrations": "calculated", "desorption": {"log10_prefactor_per_second_at_250_C": 17.6, "log10_rate_constant_per_second": {"r²SCAN+rVV10": [8.0, 9.8, 11.0], "rev-vdW-DF2": [9.3, 10.9, 12.0], "optB88-vdW": [6.0, 8.2, 9.7], "HSE06-D3(BJ)": [6.3, 8.5, 9.9], "ωB97M-V": [6.5, 8.6, 10.0], "spread": [3.3, 2.7, 2.3]}}}, "fastest_reaction_by_r²SCAN+rVV10_at_250_C": {"equation": "N–H* + Ru(EtCp)₂ → N–Ru(EtCp)* + EtCpH", "doubts": ["Some of these results are doubtful; see the notes after them."], "sort": "exchange of its EtCp with the face's N–H", "lengths_at_its_top_Å": {"N–H, parting": 1.43, "H–C, forming": 1.29, "Ru–N, forming": 2.11}, "barrier_eV": {"r²SCAN+rVV10": 2.53, "rev-vdW-DF2": 2.42, "optB88-vdW": 2.37, "HSE06-D3(BJ)": 2.73, "ωB97M-V": 3.03, "spread": "0.66 eV (26%)"}, "reaction_energy_with_the_by_product_in_the_gas_eV": {"r²SCAN+rVV10": 1.74, "rev-vdW-DF2": 1.67, "optB88-vdW": 1.47, "HSE06-D3(BJ)": 1.69, "ωB97M-V": 1.82, "spread": "0.35 eV (20%)"}, "desorption_barrier_of_the_by_product_eV": {"r²SCAN+rVV10": 0.66, "rev-vdW-DF2": 0.56, "optB88-vdW": 0.74, "HSE06-D3(BJ)": 0.54, "ωB97M-V": 0.48, "spread": "0.26 eV (39%)"}, "vibrations": "calculated", "log10_prefactor_per_second_at_250_C": 12.3, "notes_on_the_results": {"doubts": ["A stretch of its way has no located saddle, and a higher one may lie there.", "A path with a saddle 0.18 eV lower was passed over, for its poorer product or its other stages."]}}, "log10_rate_of_the_fastest_reaction_per_site_per_second": {"r²SCAN+rVV10": [-20.0, -16.4, -14.0], "rev-vdW-DF2": [-20.1, -16.5, -14.1], "optB88-vdW": [-16.2, -13.4, -11.4], "HSE06-D3(BJ)": [-20.8, -17.1, -14.5], "ωB97M-V": [-24.4, -20.1, -17.0], "spread": [8.2, 6.7, 5.6]}, "notes_on_the_results": {"doubts": ["The bound molecule comes within 2.7 Å of its periodic image, so its energy includes that contact."]}}}, "inhibitor_on_the_clean_surfaces": {"Ru(0001)": {"cell": "1.01 nm², 64 atoms before the gas, 3×3 k-points and 510 eV", "whole_molecule": {"held_by": "no bond or hydrogen bond, going by distances", "shortest_distances_Å": {"its H to the face's Ru": 2.16}, "bader_charge_of_the_bound_molecule_e": 0.0, "binding_energy_eV": {"r²SCAN+rVV10": -0.86, "rev-vdW-DF2": -0.65, "optB88-vdW": -0.76, "spread": "0.21 eV (24%)"}, "vibrations": "calculated", "desorption": {"log10_prefactor_per_second_at_250_C": 16.7, "log10_rate_constant_per_second": {"r²SCAN+rVV10": [6.7, 8.6, 9.9], "rev-vdW-DF2": [9.2, 10.7, 11.6], "optB88-vdW": [7.9, 9.6, 10.7], "spread": [2.5, 2.1, 1.7]}}}, "fastest_reaction_by_r²SCAN+rVV10_at_250_C": {"equation": "Et₂S₂ → C₂H₅S* + C₂H₅S*", "doubts": ["Some of these results are doubtful; see the notes after them."], "sort": "scission of its S–S bond", "bader_charge_of_the_gas's_atoms_at_its_end_e": -0.59, "reaction_energy_eV": {"r²SCAN+rVV10": -5.25, "rev-vdW-DF2": -4.71, "optB88-vdW": -4.54, "spread": "0.71 eV (14%)"}, "vibrations": "calculated", "notes_on_the_results": {"doubts": ["No barrier was found on the path to its product, so its rate is an upper limit.", "Its reaction energy is that of a lower form of the product, to which no way was calculated."]}}, "log10_rate_of_the_fastest_reaction_per_site_per_second": {"r²SCAN+rVV10": [5.4, 5.3, 5.3], "rev-vdW-DF2": [5.4, 5.3, 5.3], "optB88-vdW": [5.4, 5.3, 5.3], "spread": [0.0, 0.0, 0.0]}}, "Si₃N₄": {"cell": "1.16 nm², 105 atoms before the gas, 1×1 k-points and 510 eV", "whole_molecule": {"held_by": "2 hydrogen bonds between its S and the face's H", "shortest_distances_Å": {"its S to the face's H": 2.51}, "bader_charge_of_the_bound_molecule_e": 0.01, "binding_energy_eV": {"r²SCAN+rVV10": -0.73, "rev-vdW-DF2": -0.66, "optB88-vdW": -0.87, "HSE06-D3(BJ)": -0.89, "ωB97M-V": -0.79, "spread": "0.23 eV (32%)"}, "vibrations": "calculated", "desorption": {"log10_prefactor_per_second_at_250_C": 17.0, "log10_rate_constant_per_second": {"r²SCAN+rVV10": [9.6, 11.1, 12.0], "rev-vdW-DF2": [10.4, 11.7, 12.5], "optB88-vdW": [7.9, 9.7, 10.9], "HSE06-D3(BJ)": [7.7, 9.5, 10.7], "ωB97M-V": [8.8, 10.4, 11.5], "spread": [2.7, 2.2, 1.8]}}}, "reactions": "None was found, of the sorts that are searched."}}, "inhibitor_layers": {"Ru(0001)": {"form": "a layer of C₂H₅S from Et₂S₂, held by S–Ru bonds (Et₂S₂ → 2 C₂H₅S*)", "molecules_in_the_cell": 4, "molecules_per_nm2": 2.5, "height_Å": 5.0, "bonds_to_the_face": {"S–Ru": {"for_each_molecule": 6.0, "mean_Å": 2.35}}, "share_of_the_face_hidden_from_above": 0.94, "widest_opening_from_above_Å": 1.0, "widest_opening_with_one_missing_Å": 5.0, "energy_of_adding_the_first_eV": {"r²SCAN+rVV10": -5.54, "rev-vdW-DF2": -4.97, "optB88-vdW": -4.79, "spread": "0.75 eV (14%)"}, "loss_by_heat": {"equation": "C₂H₅S* → C₂H₅* + S*", "doubts": ["Some of these results are doubtful; see the notes after them."], "top_eV": {"r²SCAN+rVV10": 0.58, "rev-vdW-DF2": 0.5, "optB88-vdW": 0.52, "spread": "0.08 eV (14%)"}, "reaction_energy_eV": {"r²SCAN+rVV10": 0.09, "rev-vdW-DF2": 0.03, "optB88-vdW": 0.0, "spread": "0.09 eV"}, "vibrations": "calculated and estimated", "log10_rate_of_crossing_its_top_per_molecule_per_second": {"r²SCAN+rVV10": [6.7, 7.9, 8.8], "rev-vdW-DF2": [7.6, 8.6, 9.4], "optB88-vdW": [7.4, 8.5, 9.2], "spread": [0.9, 0.7, 0.6]}, "notes_on_the_results": {"doubts": ["By r²SCAN+rVV10 at 250 °C its product mostly falls back, so its rate of crossing is an upper limit on its decomposing by this path.", "In C₂H₅S* → C₂H₅* + S* nothing was followed to the gas. Its products lie where the path ended, which may be far above their lowest places. So the molecule may decompose nearly as fast as it crosses that top.", "The layer is crowded, in that its weakest molecule gains 1.2 eV less than a lone one in r²SCAN+rVV10. Any one molecule's loss can relieve that, so a fast loss may only thin the layer."]}}}, "Si₃N₄": {"no_layer": "No layer was built, since by r²SCAN+rVV10 the whole molecule leaves within a second even at 100 °C, and no reaction that was found would leave a lasting product within an hour at 1 kPa and up to 400 °C."}}, "precursor_on_a_full_layer": {"Ru(0001)": {"note": "These take the layer as given, though r²SCAN+rVV10 doesn't show it to stay at 150 or 250 or 350 °C.", "cell": "1.57 nm², with 164 atoms in the slab and its layer, 2×2 k-points and a cutoff of 510 eV", "not_searched": ["The clean face's reaction Ru(EtCp)₂ → Ru(EtCp)* + EtCp* wasn't searched here."], "whole_molecule": {"held_by": "no bond or hydrogen bond, going by distances", "shortest_distances_Å": {"its H to an inhibitor's H": 2.28}, "height_of_its_Ru_above_the_undisturbed_layer's_highest_heavy_atom_Å": 3.3, "bader_charge_of_the_bound_molecule_e": 0.01, "binding_energy_eV": {"r²SCAN+rVV10": -0.61, "rev-vdW-DF2": -0.49, "optB88-vdW": -0.73, "spread": "0.24 eV (39%)"}, "vibrations": "estimated", "desorption": {"log10_rate_constant_per_second": {"r²SCAN+rVV10": [12.3, "at once", "at once"], "rev-vdW-DF2": ["at once", "at once", "at once"], "optB88-vdW": [10.8, 12.3, "at once"]}}}, "fastest_reaction_by_r²SCAN+rVV10_at_250_C": {"equation": "Ru(EtCp)₂ → C₁₄H₁₇Ru* + H*, by C–H scission", "doubts": ["Some of these results are doubtful; see the notes after them."], "sort": "scission of one of its C–H bonds", "lengths_at_its_top_Å": {"C–H, parting": 1.58}, "barrier_eV": {"r²SCAN+rVV10": 1.01, "rev-vdW-DF2": 0.99, "optB88-vdW": 0.97, "spread": "0.04 eV (4%)"}, "reaction_energy_eV": {"r²SCAN+rVV10": -0.02, "rev-vdW-DF2": 0.11, "optB88-vdW": -0.12, "spread": "0.23 eV"}, "vibrations": "estimated", "log10_prefactor_per_second_at_250_C": 13.0, "notes_on_the_results": {"doubts": ["By r²SCAN+rVV10 at 250 °C its H could return within a second, so its rate holds only if that H is carried off.", "Its saddle wasn't followed down to the reactants and the products.", "The search moved inhibitors by up to 2.6 Å across the face, and the energies include that. No barrier to those moves was calculated, so the layer may block more than this shows."]}}, "log10_rate_of_the_fastest_reaction_per_site_per_second": {"r²SCAN+rVV10": [-4.7, -4.1, -3.6], "rev-vdW-DF2": [-5.8, -5.0, -4.4], "optB88-vdW": [-2.7, -2.5, -2.3], "spread": [3.1, 2.5, 2.1]}}}, "precursor_on_a_layer_with_one_molecule_missing": {"Ru(0001)": {"note": "These take the layer as given, though r²SCAN+rVV10 doesn't show it to stay at 150 or 250 or 350 °C.", "cell": "1.57 nm², with 148 atoms in the slab and its layer, 2×2 k-points and a cutoff of 510 eV", "not_searched": ["No further reaction was searched, since in the learned potential the precursor reacts freely with the face itself."], "whole_molecule": {"held_by": "no bond or hydrogen bond, going by distances", "shortest_distances_Å": {"its C to the face's Ru": 2.63}, "height_of_its_Ru_above_the_undisturbed_layer's_highest_heavy_atom_Å": 0.6, "bader_charge_of_the_bound_molecule_e": -0.06, "binding_energy_eV": {"r²SCAN+rVV10": -1.31, "rev-vdW-DF2": -0.97, "optB88-vdW": -1.26, "spread": "0.34 eV (26%)"}, "vibrations": "estimated", "desorption": {"log10_prefactor_per_second_at_250_C": 18.2, "log10_rate_constant_per_second": {"r²SCAN+rVV10": [4.0, 6.7, 8.6], "rev-vdW-DF2": [8.1, 10.0, 11.3], "optB88-vdW": [4.6, 7.2, 9.0], "spread": [4.1, 3.3, 2.7]}}}, "fastest_reaction_by_r²SCAN+rVV10_at_250_C": {"equation": "Ru(EtCp)₂ → C₁₄H₁₇Ru* + H*, by C–H scission", "doubts": ["Some of these results are doubtful; see the notes after them."], "sort": "scission of one of its C–H bonds", "lengths_at_its_top_Å": {"C–H, parting": 1.5}, "barrier_eV": {"r²SCAN+rVV10": 0.59, "rev-vdW-DF2": 0.54, "optB88-vdW": 0.63, "spread": "0.09 eV (15%)"}, "top_eV": {"r²SCAN+rVV10": -0.72, "rev-vdW-DF2": -0.43, "optB88-vdW": -0.63, "spread": "0.29 eV (40%)"}, "reaction_energy_eV": {"r²SCAN+rVV10": -1.66, "rev-vdW-DF2": -1.3, "optB88-vdW": -1.45, "spread": "0.36 eV (22%)"}, "vibrations": "estimated", "log10_prefactor_per_second_at_250_C": 12.6, "notes_on_the_results": {"doubts": ["By r²SCAN+rVV10 at 250 °C its H could return within a second, so its rate holds only if that H is carried off."]}}, "log10_rate_of_the_fastest_reaction_per_site_per_second": {"r²SCAN+rVV10": [4.2, 4.1, 4.0], "rev-vdW-DF2": [4.1, 3.4, 2.6], "optB88-vdW": [4.2, 4.1, 3.9], "spread": [0.1, 0.7, 1.4]}}}, "comparison": {"about": "These are calculated steps on ideal slabs, and no forecast of whether or where a film grows, even where the methods agree. A rule that we built on such steps called 22 of 50 published cases of selective deposition rightly (44%), where always saying “no selectivity” gets 25. What follows comes from the same states as the rates above. The precursor's uptake is how often an empty site gains it for at least a second. Where the bound molecule stays that long, every collision is assumed to count, less any that a calculated saddle before that state turns back. Otherwise it's the collisions times the chance of its likeliest reaction that leaves its central atom there. It has a range where a product can fall back or carry that atom off, or where the whole molecule, if it ignored its neighbours, would fill most sites but leaves within a second, as the further step that uses that state up takes a second or no time. Where r²SCAN+rVV10 has a by-product leave within that second, its calculated exit is the further step, and gives no range. By our own criterion the inhibitor stays where a lone molecule takes the layer's form within 100 s at 100 Pa, and then can't return to the gas within a second. A form that loses an H to a metal, or an acidic one to a bare metallic nitride's N or a metal's adsorbed O (whose hop to the metal is assumed), stays instead unless it's over 0.2 eV uphill in free energy, with that H adsorbed or gone as H₂ at 0.1 Pa, and always where we lack the H's energy. The layer is then taken to be complete, unless heat removes one of its molecules, or takes one over the top of a scission on a metal (other than a β hydrogen's), within a second, which may only thin it, and the precursor then has no rate. Nor has it where a form that wouldn't last crosses such a top, or loses one of two fragments other than H, sooner than it returns to the gas. Otherwise, where no form stays the surface is taken to be clean, though a few molecules may still break there, and where only another form does, whose layer wasn't calculated, the precursor has no rate. A layer is full by our own cut-off on what a further molecule gains, and a missing molecule's site is as it was before the inhibitor came. Further bonds, cross-links and reactions of a molecule's leftover ligands are left out, and only a few sorts of loss were searched. A form that has given off a by-product is assumed not to return, though on a hydroxylated oxide it might, by taking a neighbouring OH's proton.", "the_inhibitor's_fate": {"Ru(0001)": {"r²SCAN+rVV10": ["thins or decomposes", "thins or decomposes", "thins or decomposes"], "rev-vdW-DF2": ["thins or decomposes", "thins or decomposes", "thins or decomposes"], "optB88-vdW": ["thins or decomposes", "thins or decomposes", "thins or decomposes"]}, "Si₃N₄": {"r²SCAN+rVV10": ["doesn't stay", "doesn't stay", "doesn't stay"], "rev-vdW-DF2": ["doesn't stay", "doesn't stay", "doesn't stay"], "optB88-vdW": ["doesn't stay", "doesn't stay", "doesn't stay"], "HSE06-D3(BJ)": ["doesn't stay", "doesn't stay", "doesn't stay"], "ωB97M-V": ["doesn't stay", "doesn't stay", "doesn't stay"]}}, "log10_of_the_precursor's_uptake_on_Ru(0001)_over_that_on_Si₃N₄": {"without the inhibitor": {"r²SCAN+rVV10": [24.2, 20.6, 18.1], "rev-vdW-DF2": [24.3, 20.7, 18.2], "optB88-vdW": [20.4, 17.5, 15.5], "spread": [3.9, 3.2, 2.7]}}, "at_250_C": {"the inhibitor": "By r²SCAN+rVV10, on Ru(0001) the inhibitor thins or decomposes, and on Si₃N₄ it doesn't stay. On Ru(0001) heat breaks up a better-held molecule of the layer in very roughly 10^-8 s (C₂H₅S* → C₂H₅* + S*, +0.1 eV), though its fragments may rejoin. What that leaves can differ from the calculated gap.", "without the inhibitor": "By r²SCAN+rVV10, on Ru(0001) the precursor binds by 3.2 eV and stays, and is assumed to be taken up at every collision, which is an upper limit, as any barrier on its way in is left out. On Ru(0001) its bound state already has a bond far longer than in the gas, and so is partly reacted. On Si₃N₄ the precursor is taken up by reacting (N–H* + Ru(EtCp)₂ → N–Ru(EtCp)* + EtCpH), at under 10^-10 s⁻¹. On Si₃N₄ part of that reaction's way has no calculated top, so the rate may be too high. On Si₃N₄ that reaction may have an easier way than the one that is given, so the rate may be too low. Its calculated uptake is at least tenfold faster on Ru(0001) by all 3 methods."}}, "run_times": {"about": "Measured hours of all the calculations that this pair draws on, most of which other records share. A card is a GPU.", "programs": ["dft", "dft", "PET-MAD-S 1.6.0", "dft-python", "simple-dftd3 1.7"], "r²SCAN+rVV10": {"core_hours": 1585.98, "card_hours": 0.31}, "rev-vdW-DF2": {"core_hours": 169.71}, "optB88-vdW": {"core_hours": 141.43}, "HSE06-D3(BJ)": {"core_hours": 0.87, "card_hours": 0.03}, "ωB97M-V": {"core_hours": 5.86, "card_hours": 0.05}, "searches, and other runs": {"core_hours": 427.24, "card_hours": 0.14}}}